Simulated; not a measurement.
{"material": "amorphous SiO₂/largely crystalline HfO₂ with an oxide layer of 50% Ba and 50% Po", "family": "dipole layers between amorphous silica and largely crystalline hafnia", "design": {"dopant": "Ba", "codopant": "Po", "share": 50}, "added_cations_1e14_per_cm2": {"Ba": 3.63, "Po": 3.63}, "method": "Learned potentials made this structure. NEP89 quenched the two films, and PET-MAD relaxed them, and then, with every mass set to 25 u, melted the middle of the stack at 5000 K, held it at 3200 K for 4.5 ps, cooled it to 1400 K in 9 ps and then to 100 K, and relaxed it. r²SCAN at 500 eV (PAW, Γ point, dipole correction) then relaxed it for up to 12 steps, towards 0.12 eV/Å. Atoms tagged 0 stayed where the potentials put them, and those tagged 2 moved as one body. The undoped stacks' and crystalline oxides' values were calculated beforehand in the DFT code, with the same PAW files. A threshold shift is the vacuum step of a blank, which is the same stack with a layer of HfO₂, less this stack's.", "check_against_measurements": "This method missed its check: for six elements, differences between mean shifts were 0.32 V off, where 0.25 was allowed and predicting no change gives 0.44. That supports a large change's direction, and not its size. The other quantities are unchecked. No measured shift was compared for Ba. No measured shift was compared for Po.", "limits": "There is no silicon channel, gate metal or fixed charge, and the layer was put at the interface by hand. The potentials have no explicit long-range electrostatics. PET-MAD's energies favour large dipoles more than r²SCAN's do, so it probably exaggerates differences between layers. The slab's free faces can set its gap. The melt's height is fixed by an assumed volume for each oxide, which the added thickness mostly repeats.", "note": "This is one small glass. Its step scatters from glass to glass by 0.6 to 1.2 V, depending on the layer, so only the mean of many is a prediction. A state's shares are as the DFT code divides it among the atoms, and another division would give other shares.", "zero_of_the_shifts": "The blank only adds HfO₂ to HfO₂, which should shift nothing, yet its vacuum step lies 0.26 ± 0.05 V from that of the stack with no layer, for an unknown cause. So the zero of these shifts is unsure by about that much, and those from the blank were mostly more negative than the measured ones.", "threshold_shift_of_all_cells_V": {"mean": -1.152, "standard_error": 0.073, "cells": 127, "mean_from_the_stack_with_no_layer": -0.888}, "r2SCAN": {"vacuum_step_hafnia_less_silica_eV": -0.167, "slab_gap_eV": 2.665, "highest_filled_state_shares": {"Si": 0.0, "O": 0.95, "Hf": 0.04, "Po": 0.0, "Ba": 0.0}, "lowest_empty_state_shares": {"Si": 0.05, "O": 0.5, "Hf": 0.0, "Po": 0.45, "Ba": 0.01}, "threshold_shift_V": -1.746, "largest_force_left_eV_per_angstrom": 1.054, "dopants": {"Ba": {"effective_coordination_number": 5.13, "oxygen_bond_angstrom": 2.695, "share_of_its_oxygens_on_Si": 0.58, "share_of_its_oxygens_on_Hf": 0.42}, "Po": {"effective_coordination_number": 4.18, "oxygen_bond_angstrom": 2.109, "share_of_its_oxygens_on_Si": 0.41, "share_of_its_oxygens_on_Hf": 0.47}}, "Si_O_Si_bridges": 42, "oxygens_on_one_Si": 12, "O_O_bonds": 0}, "structure_from_the_learned_potentials": {"cell_angstrom": [10.5, 10.5, 30.0], "elements": "Si Si O O O O Si Si O Si Si Si O O Si O O O O O Si Si Si O Si Si O O Si Si O Si O O O O O Si Si O O O O O O O O O O O Si O Si O O O Si O O O Si O O O O O O O O Si Si O O O O O O O O Hf Hf O Hf Hf O O Hf O O Hf Hf O O O Hf O O O O O O O Hf O O Hf Hf Hf Hf O O Hf Hf O O O Hf Hf O O O O O O Hf O O Hf Hf O O O O Hf O O Hf O O O Hf O Hf O Po O Ba O O O Po Po Ba O Ba O O O Po O O O Ba O", "tags": "01010001011101111101010101100000111011110001101110110101101000011001101012222211222222211221121212121111111222211221222111212212121221111122111111111111111111111111", "positions_angstrom": [[0.085, 1.847, 6.372], [1.04, 8.2, 9.426], [5.733, 1.923, 9.035], [10.478, 1.908, 12.044], [9.48, 2.924, 5.741], [9.494, 8.159, 6.312], [8.336, 3.964, 6.368], [0.245, 8.521, 14.567], [6.788, 7.422, 6.082], [3.093, 3.452, 11.391], [6.978, 1.883, 10.093], [3.386, 2.792, 15.863], [6.843, 3.628, 5.793], [2.469, 10.134, 13.05], [4.685, 7.9, 11.34], [1.558, 4.016, 11.606], [5.425, 6.519, 11.621], [5.57, 9.117, 11.943], [8.656, 5.58, 6.263], [8.054, 5.958, 10.673], [0.212, 9.227, 6.663], [0.005, 3.354, 11.476], [4.4, 2.756, 8.64], [9.327, 4.287, 12.239], [8.275, 7.118, 6.744], [8.588, 7.294, 9.895], [1.51, 9.146, 10.659], [4.267, 8.167, 5.301], [3.259, 9.254, 6.051], [3.869, 7.798, 8.419], [1.657, 8.867, 5.94], [5.261, 3.991, 6.054], [10.227, 4.358, 14.972], [10.055, 3.639, 9.94], [0.729, 8.177, 12.984], [4.216, 2.88, 5.429], [6.806, 0.654, 11.14], [7.858, 9.031, 14.382], [5.25, 5.408, 12.782], [3.548, 3.391, 9.852], [1.594, 2.156, 5.823], [10.28, 0.24, 6.176], [2.362, 7.375, 8.847], [4.703, 8.098, 9.751], [4.06, 4.447, 12.21], [8.092, 7.309, 8.364], [8.382, 1.54, 9.383], [3.264, 1.951, 11.968], [7.174, 3.35, 10.804], [3.715, 9.208, 7.621], [7.868, 4.622, 11.582], [7.833, 8.63, 10.475], [5.203, 6.975, 5.98], [6.804, 4.833, 12.845], [8.313, 3.641, 7.948], [8.018, 9.501, 12.834], [7.089, 9.6, 11.534], [0.012, 2.103, 7.974], [10.237, 7.324, 9.925], [4.516, 6.73, 7.42], [3.172, 1.799, 6.1], [5.078, 5.465, 5.354], [3.427, 1.845, 7.711], [3.221, 7.834, 12.057], [8.171, 9.435, 17.493], [3.462, 0.288, 5.544], [4.916, 3.97, 7.666], [8.258, 4.188, 19.069], [4.408, 2.939, 14.573], [9.313, 2.744, 8.842], [1.952, 8.901, 12.19], [0.502, 9.185, 8.282], [8.148, 7.569, 19.183], [4.339, 4.228, 22.886], [1.862, 2.472, 24.644], [4.671, 5.977, 24.698], [9.921, 2.47, 24.699], [1.862, 5.975, 24.645], [5.491, 4.126, 18.924], [9.478, 5.998, 19.276], [3.228, 9.474, 23.171], [7.111, 9.476, 24.643], [5.816, 7.723, 24.273], [0.565, 4.22, 24.274], [4.339, 0.725, 22.887], [1.811, 7.725, 22.686], [0.564, 7.721, 24.273], [1.262, 7.659, 15.451], [5.477, 0.597, 18.933], [0.567, 0.721, 24.274], [8.479, 9.473, 23.171], [5.652, 2.442, 20.726], [9.715, 5.772, 17.263], [9.591, 0.722, 22.886], [4.162, 2.451, 19.256], [7.061, 7.721, 22.686], [8.198, 9.52, 20.962], [1.862, 9.473, 24.644], [2.898, 4.07, 19.027], [7.113, 5.976, 24.646], [0.294, 4.194, 18.954], [4.111, 2.309, 17.185], [6.9, 4.159, 20.539], [0.1, 0.555, 18.939], [2.905, 0.666, 19.108], [1.536, 7.793, 20.476], [1.595, 4.206, 20.555], [3.228, 5.977, 23.171], [5.814, 0.724, 24.274], [4.67, 9.474, 24.698], [7.109, 2.473, 24.643], [4.229, 9.496, 19.524], [9.339, 9.393, 19.28], [9.922, 5.971, 24.696], [1.811, 4.224, 22.688], [5.69, 5.918, 20.674], [8.478, 2.471, 23.172], [8.478, 5.972, 23.171], [4.668, 2.477, 24.699], [0.407, 9.458, 20.854], [2.949, 2.464, 21.021], [2.953, 9.467, 21.093], [9.589, 4.22, 22.887], [8.217, 2.459, 21.043], [3.228, 2.476, 23.171], [7.061, 0.723, 22.687], [0.42, 2.441, 20.704], [5.813, 4.225, 24.275], [9.515, 2.461, 19.194], [7.059, 4.225, 22.688], [8.179, 5.896, 21.065], [1.811, 0.726, 22.686], [9.59, 7.723, 22.884], [6.796, 7.721, 20.609], [6.639, 7.955, 14.607], [2.56, 1.441, 15.176], [6.803, 0.778, 20.625], [5.56, 6.378, 16.827], [4.34, 7.726, 22.884], [9.921, 9.471, 24.698], [1.482, 0.689, 20.584], [2.981, 6.014, 20.892], [0.376, 4.206, 16.805], [5.383, 7.877, 19.132], [4.329, 5.907, 19.091], [2.784, 8.16, 18.877], [9.657, 1.739, 14.377], [4.704, 5.988, 14.16], [0.118, 7.859, 18.924], [7.586, 10.455, 15.075], [4.846, 7.728, 15.619], [3.914, 1.03, 13.648], [7.921, 5.652, 15.585], [0.469, 6.005, 20.693], [1.794, 5.623, 13.907], [0.204, 10.06, 14.942], [2.331, 4.007, 16.042], [9.139, 8.033, 14.659], [6.832, 0.343, 17.113], [8.031, 0.977, 19.0], [5.686, 9.534, 20.958], [5.158, 9.564, 16.687], [1.693, 9.936, 17.004], [9.879, 2.541, 17.128]]}, "structure_after_r2SCAN": {"cell_angstrom": [10.5, 10.5, 30.0], "elements": "Si Si O O O O Si Si O Si Si Si O O Si O O O O O Si Si Si O Si Si O O Si Si O Si O O O O O Si Si O O O O O O O O O O O Si O Si O O O Si O O O Si O O O O O O O O Si Si O O O O O O O O Hf Hf O Hf Hf O O Hf O O Hf Hf O O O Hf O O O O O O O Hf O O Hf Hf Hf Hf O O Hf Hf O O O Hf Hf O O O O O O Hf O O Hf Hf O O O O Hf O O Hf O O O Hf O Hf O Po O Ba O O O Po Po Ba O Ba O O O Po O O O Ba O", "tags": "01010001011101111101010101100000111011110001101110110101101000011001101012222211222222211221121212121111111222211221222111212212121221111122111111111111111111111111", "positions_angstrom": [[0.085, 1.847, 6.372], [1.036, 8.184, 9.423], [5.733, 1.923, 9.035], [10.448, 1.85, 12.056], [9.48, 2.924, 5.741], [9.494, 8.159, 6.312], [8.336, 3.964, 6.368], [0.389, 8.048, 14.518], [6.788, 7.422, 6.082], [3.132, 3.366, 11.476], [6.993, 1.871, 10.079], [3.777, 1.885, 16.304], [6.843, 3.628, 5.793], [2.405, 10.129, 12.996], [4.776, 7.849, 11.314], [1.591, 3.924, 11.69], [5.467, 6.459, 11.648], [5.648, 9.075, 11.906], [8.656, 5.58, 6.263], [8.095, 5.915, 10.672], [0.212, 9.227, 6.663], [0.018, 3.312, 11.528], [4.4, 2.756, 8.64], [9.366, 4.265, 12.291], [8.275, 7.118, 6.744], [8.615, 7.252, 9.896], [1.491, 9.098, 10.674], [4.267, 8.167, 5.301], [3.259, 9.254, 6.051], [3.869, 7.798, 8.419], [1.657, 8.867, 5.94], [5.261, 3.991, 6.054], [10.583, 3.441, 15.346], [10.056, 3.594, 9.979], [0.917, 7.931, 12.961], [4.216, 2.88, 5.429], [6.838, 0.632, 11.12], [7.956, 8.771, 14.353], [5.309, 5.36, 12.828], [3.58, 3.287, 9.924], [1.594, 2.156, 5.823], [10.28, 0.24, 6.176], [2.362, 7.375, 8.847], [4.767, 8.038, 9.719], [4.121, 4.368, 12.276], [8.092, 7.309, 8.364], [8.381, 1.524, 9.342], [3.279, 1.937, 12.206], [7.221, 3.322, 10.804], [3.715, 9.208, 7.621], [7.91, 4.59, 11.612], [7.944, 8.597, 10.56], [5.203, 6.975, 5.98], [6.844, 4.779, 12.852], [8.313, 3.641, 7.948], [7.962, 9.615, 12.947], [7.154, 9.598, 11.554], [0.012, 2.103, 7.974], [10.255, 7.267, 9.881], [4.516, 6.73, 7.42], [3.172, 1.799, 6.1], [5.078, 5.465, 5.354], [3.427, 1.845, 7.711], [3.331, 7.851, 12.008], [9.212, 8.542, 17.727], [3.462, 0.288, 5.544], [4.916, 3.97, 7.666], [8.883, 3.158, 19.62], [4.431, 2.447, 14.831], [9.313, 2.744, 8.842], [2.017, 8.806, 12.172], [0.502, 9.185, 8.282], [8.747, 6.627, 19.624], [4.956, 3.191, 23.355], [2.479, 1.435, 25.113], [5.288, 4.94, 25.167], [10.538, 1.433, 25.168], [2.479, 4.938, 25.114], [6.109, 3.127, 19.411], [10.048, 4.992, 19.778], [3.845, 8.437, 23.64], [7.728, 8.439, 25.112], [6.433, 6.686, 24.742], [1.181, 3.182, 24.743], [4.955, -0.312, 23.356], [2.428, 6.688, 23.154], [1.18, 6.684, 24.741], [1.063, 6.878, 15.342], [6.11, -0.346, 19.384], [1.184, -0.317, 24.743], [9.096, 8.436, 23.64], [6.245, 1.428, 21.213], [10.205, 4.758, 17.754], [10.208, -0.315, 23.355], [4.81, 1.425, 19.653], [7.678, 6.684, 23.154], [8.791, 8.439, 21.488], [2.479, 8.436, 25.113], [3.543, 3.077, 19.542], [7.73, 4.939, 25.114], [0.903, 3.067, 19.354], [4.732, 1.48, 17.516], [7.477, 3.139, 21.031], [0.747, -0.42, 19.443], [3.515, -0.349, 19.454], [2.176, 6.773, 20.911], [2.185, 3.14, 21.011], [3.844, 4.94, 23.64], [6.43, -0.314, 24.742], [5.287, 8.436, 25.167], [7.726, 1.436, 25.112], [4.853, 8.487, 19.874], [9.971, 8.386, 19.852], [10.538, 4.934, 25.165], [2.428, 3.187, 23.157], [6.274, 4.888, 21.211], [9.095, 1.434, 23.641], [9.095, 4.934, 23.64], [5.285, 1.44, 25.168], [1.028, 8.434, 21.302], [3.572, 1.381, 21.442], [3.59, 8.452, 21.493], [10.206, 3.182, 23.356], [8.808, 1.41, 21.505], [3.845, 1.439, 23.64], [7.678, -0.314, 23.156], [1.031, 1.414, 21.234], [6.43, 3.188, 24.744], [10.085, 1.406, 19.774], [7.675, 3.188, 23.157], [8.782, 4.92, 21.513], [2.428, -0.311, 23.155], [10.206, 6.685, 23.353], [7.388, 6.691, 21.078], [6.68, 7.786, 14.501], [3.159, 0.457, 15.592], [7.354, -0.258, 21.13], [6.437, 5.619, 16.658], [4.956, 6.688, 23.353], [10.538, 8.434, 25.167], [2.166, -0.323, 21.03], [3.607, 5.039, 21.328], [0.596, 3.062, 17.242], [5.978, 6.789, 19.565], [4.908, 4.853, 19.625], [3.376, 7.156, 19.269], [9.991, 1.122, 14.397], [4.725, 5.86, 14.228], [0.729, 6.815, 19.398], [8.02, 9.972, 15.428], [5.404, 7.106, 16.02], [4.055, 0.713, 13.654], [8.909, 5.543, 15.818], [1.098, 4.943, 21.112], [2.185, 4.746, 14.475], [0.586, 9.477, 15.182], [2.559, 2.918, 16.632], [9.248, 7.776, 14.352], [7.749, -0.593, 17.598], [8.709, -0.257, 19.606], [6.268, 8.495, 21.363], [6.126, 8.578, 17.296], [1.831, 9.0, 17.356], [10.1, 1.422, 17.609]]}, "run_times": ["melt and quench of 2 cells with the learned potential PET-MAD, 64 runs (164 atoms): 2,503 to 6,316 s each on 4 vCPUs (AMD EPYC, Intel Xeon).", "r²SCAN relaxation, 127 runs (164 atoms): 469 to 2,619 s each on 16 vCPUs (AMD EPYC, Intel Xeon).", "HSE06 single point, 4 runs (164 atoms): 750 to 1,124 s each on 16 vCPUs (AMD EPYC, Intel Xeon)."]}